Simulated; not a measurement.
{"subject": "A step of wet etching: the Ge–Ge bond of Ge(GeH₃)₃–GeH₃, attacked in water by H₂SO₅, as an oxidant, with 3 further water molecules", "context": "The cluster is a free molecule that stands for one site of germanium, with no lattice to hold it. The etchant is met in sulfuric acid with H₂O₂. Clusters and etchants are crossed systematically, so this needn't be a workable etch, and one step's rate isn't a film's etch rate.", "cluster_smiles": "[GeH3][Ge:1]([GeH3])([GeH3])[GeH3:2]", "etchant_smiles": "[OH:3][O:4]S(O)(=O)=O", "numbered_atoms": "1 is the centre, 2 leaves it, and 3 or an atom like it attacks, and parts from 4. Protons on N, O, S and halogens are free to move, so the names are of the starting forms.", "total_charge": 0, "method": {"search": "A learned potential (OrbMol-v2), with a correction for the solvent that we fitted to DFT, searched at random for the complexes, intermediates and saddles, with protons passing directly or by way of the other molecules. It kept only paths on which the named etchant breaks the named bond, though a water may bind the centre too, and which leave the cluster's other bonds whole. So an attack by another of the molecules, on another bond or on a capping group may be faster. Most of that search ran on a quicker network that we taught to copy the potential, which then refined the lowest. A further search sought only a 1,2-shift, in which the oxidant's O binds one end of the bond, and the other end moves on to it as the oxidant splits. All structures are closed shells, so no path by way of radicals, or of the solid's own electrons and holes, was searched.", "structures_and_vibrations": "B3LYP-D4 in PySCF, in a C-PCM continuum of water with SMD's radii (but at least 2 Å for metals), then converged the lowest candidates, followed each saddle downhill to both its ends by relaxations in short steps, and gave the vibrations, by differences of its forces. Its basis is def2-SVP on H to F, and def2-TZVP on heavier atoms without the main groups' f functions, with diffuse functions on N, chalcogens and halogens. Every structure, vibration and energy here is from DFT or beyond. ", "energies": "Final energies are single points by PySCF, in the def2-TZVPD basis with density fitting, in SMD's continuum of water at 25 °C, with SMD18's radii for Br and I and at least 2 Å for each metal. Elements past Kr have def2's scalar-relativistic core potentials, and there is no other relativity, no spin–orbit coupling and no counterpoise correction. The second continuum is C-PCM, with 1.2 times the van der Waals radii (1.32 Å for H, and at least 2.4 Å for metals) and no surface tensions. The values in a vacuum are on the same structures. There most ions with two or more negative charges don't bind their last electrons, which only the basis holds in.", "charges_and_bond_orders": "Charges, Wiberg's bond orders (both in intrinsic atomic orbitals) and frontier levels are ωB97M-V's in SMD. Atoms are numbered by their lines in that point's own structure, and angles are in degrees.", "free_energies": "A free energy adds to each method's energy the zero-point and thermal terms of a rigid rotor and harmonic oscillator, with Grimme's free-rotor entropy for soft modes, at 1 mol/L. Each state is the lowest arrangement that was found for it, with no symmetry number or entropy of conformers, so values are for one bond. Changes of conformer and of hydrogen bonds, the moves of protons away from an intermediate's centre or within the reactants' and products' complexes, and a metal's uptake of water are all taken to be fast.", "barriers_and_rates": "The barrier is the largest rise in free energy along the path, from the separate reactants, their complex, or any intermediate that is reached before that rise's top. B3LYP-D4, with estimated thermal terms, judges which minima off the path are so reached. But where such a minimum seemed deep enough to raise the barrier, and its way in lay within about 30 kJ/mol of that top, ωB97M-V at 25 °C settles it for all methods. Every method's barrier is along the path that is lowest by ωB97M-V, which needn't be its own lowest. Rates are Eyring's, with no tunnelling or recrossing. The continuum is that of pure water at 25 °C at every temperature, which is a rough stand-in for a hot or concentrated bath, and its own entropy is counted in the energy. Bringing molecules together costs a gas's entropy here, so a barrier from the separate reactants probably grows too fast with temperature, by roughly 15 kJ/mol in 100 K, and these rates give no reliable activation energy."}, "known_errors": "These calculations missed their check against measurements, in every method. On 31 measured rates of molecules in water, ωB97M-V's barriers are 13 kJ/mol (17%) off on average, which is over a hundredfold in rate. It orders 49 of 53 clearly different pairs of molecules' rates rightly, but its differences are about as far off as the measured ones are large. Against 19 etch rates of Si, Ge and their compounds, each taken as one site's barrier, it's 27 kJ/mol (30%) off, and orders only 16 of 21 clear pairs rightly, so it doesn't predict selectivities. Its 22 activation energies are 30 kJ/mol (51%) too low on average. No molecule tested an oxidation, fluoride's attack on Si, or any bond of Si or Ge but Si–O, and nothing tested HfO₂, ZrO₂, a low-k film or any III–V compound but AlN. For bonds of Ge, ωB97M-V rightly makes SiGe slower than Si in TMAH, but with a barrier 40 kJ/mol (46%) too high. That of Ge in H₂O₂ is 57 (83%) too high, which wrongly makes it slower than Si there, though it really etches far faster. In our oxidations by peroxides, ωB97M-V is on average 14 kJ/mol (about 12% of the barrier) above CCSD(T) at 100 highest saddles whose O–O is over 1.7 Å, by up to 49, but on average level with it at 292 shorter ones. So a barrier with a long O–O is probably too high, and its choice between two mechanisms with unlike O–O lengths is unreliable. The products' complex is the lowest oxidised form that was found, which may lie further steps beyond the last saddle. In our own tests, three new searches in place of the one, with an earlier and less thorough way of following them up, moved 102 barriers by 4 kJ/mol (6%) on average, 13 of them by over 10, and by at most 26. Converging and vibrating the structures again in a triple-zeta basis on every atom moved 21 smaller cases' barriers by 1.2 kJ/mol (1.4%) on average, and by at most 4. The forces leave out the grid's response. Adding it, on a finer grid, moved 34 structures' free energies by 0.3 kJ/mol on average (0.4% of a typical barrier), and by at most 3.", "separate_reactants": {"about": "The zero of every level is the cluster alone at 1 mol/L, and the etchant together with its waters at 1 mol/L, each in the continuum. That leaves out the coming together of HSO₅⁻ and H₃O⁺ from a dilute bath, whose free energy is +20 kJ/mol by ωB97M-V at 1 mol/L, from three waters round each.", "cluster": {"centre": "Ge2", "centre's_charge": -0.1, "centre's_neighbours": [{"atoms": "Ge2–Ge5", "group": "GeH₃, which leaves", "length_ang": 2.438, "bond_order": 0.98, "charge": 0.29}, {"atoms": "Ge2–Ge1", "group": "GeH₃", "length_ang": 2.438, "bond_order": 0.98, "charge": 0.29, "angle_from_the_leaving_atom": 110}, {"atoms": "Ge2–Ge3", "group": "GeH₃", "length_ang": 2.438, "bond_order": 0.98, "charge": 0.29, "angle_from_the_leaving_atom": 110}, {"atoms": "Ge2–Ge4", "group": "GeH₃", "length_ang": 2.438, "bond_order": 0.98, "charge": 0.29, "angle_from_the_leaving_atom": 109}], "highest_filled_eV": -9.221, "lowest_empty_eV": 1.117}, "etchant_with_its_waters": {"molecules": "HSO₅⁻ + H₃O⁺ + 2 H₂O", "highest_filled_eV": -10.793}}, "mechanism": "oxidation in one step", "lowest_path_found": [{"point": "the reactants' complex", "molecules": "HSO₅⁻ + Ge₅H₁₂ + H₃O⁺ + 2 H₂O", "free_energy_at_25_C_kJ_per_mol": {"ωB97M-V": 26.8, "PBE0-D3(BJ)": 27.7, "r²SCAN-D4": 29.6, "LC-ωPBE-D3(BJ)": 25.6, "ωB97M-V in C-PCM": 38.7}, "energy_without_thermal_terms_by_ωB97M-V_kJ_per_mol": -29.3, "centre": "Ge2", "centre's_charge": -0.1, "centre's_neighbours": [{"atoms": "Ge2–Ge5", "group": "GeH₃, which leaves", "length_ang": 2.443, "bond_order": 0.98, "charge": 0.29}, {"atoms": "Ge2–Ge1", "group": "GeH₃", "length_ang": 2.441, "bond_order": 0.98, "charge": 0.28, "angle_from_the_leaving_atom": 108}, {"atoms": "Ge2–Ge3", "group": "GeH₃", "length_ang": 2.441, "bond_order": 0.98, "charge": 0.28, "angle_from_the_leaving_atom": 107}, {"atoms": "Ge2–Ge4", "group": "GeH₃", "length_ang": 2.444, "bond_order": 0.98, "charge": 0.29, "angle_from_the_leaving_atom": 108}]}, {"point": "saddle 1", "what": "Between the two ends of its descents, Ge2–O6 forms, Ge5–O6 forms, Ge2–Ge5 breaks, O6–O7 breaks, H28 moves from O13 to O9 and H33 moves from O6 to O14.", "unstable_mode_per_cm": "539i", "that_mode_mostly_changes": ["O6–O7", "Ge2–O6", "Ge5–O6"], "free_energy_at_25_C_kJ_per_mol": {"ωB97M-V": 142.5, "PBE0-D3(BJ)": 124.6, "r²SCAN-D4": 95.8, "LC-ωPBE-D3(BJ)": 163.5, "ωB97M-V in C-PCM": 157.8}, "energy_without_thermal_terms_by_ωB97M-V_kJ_per_mol": 94.2, "centre": "Ge2", "centre's_charge": -0.1, "centre's_neighbours": [{"atoms": "Ge2–Ge5", "group": "GeH₃(O), which leaves", "length_ang": 2.537, "bond_order": 0.8, "charge": 0.38}, {"atoms": "Ge2–Ge1", "group": "GeH₃", "length_ang": 2.441, "bond_order": 0.97, "charge": 0.32, "angle_from_the_leaving_atom": 134}, {"atoms": "Ge2–Ge3", "group": "GeH₃", "length_ang": 2.459, "bond_order": 0.95, "charge": 0.3, "angle_from_the_leaving_atom": 96}, {"atoms": "Ge2–Ge4", "group": "GeH₃", "length_ang": 2.448, "bond_order": 0.97, "charge": 0.29, "angle_from_the_leaving_atom": 102}, {"atoms": "Ge2–O6", "group": "OH(Ge)(O)", "length_ang": 2.709, "bond_order": 0.14, "charge": -0.38, "hydrogen_bonds_accepted": 0, "angle_from_the_leaving_atom": 55}], "other_changing_bonds": [{"atoms": "Ge5–O6", "length_ang": 2.433, "bond_order": 0.17}, {"atoms": "O6–O7", "length_ang": 1.717, "bond_order": 0.7}, {"atoms": "O6–H33", "length_ang": 1.025, "bond_order": 0.66}, {"atoms": "O9–H28", "length_ang": 1.078, "bond_order": 0.57}, {"atoms": "O13–H28", "length_ang": 1.395, "bond_order": 0.26}]}, {"point": "the products' complex", "molecules": "Ge₄H₉SO₄⁻ + GeH₄O + H₃O⁺ + 2 H₂O", "free_energy_at_25_C_kJ_per_mol": {"ωB97M-V": -344.8, "PBE0-D3(BJ)": -331.1, "r²SCAN-D4": -330.4, "LC-ωPBE-D3(BJ)": -349.2, "ωB97M-V in C-PCM": -336.8}, "energy_without_thermal_terms_by_ωB97M-V_kJ_per_mol": -403.5, "centre": "Ge2", "centre's_charge": 0.39, "centre's_neighbours": [{"atoms": "Ge2–Ge5", "group": "GeH₃(O), which leaves", "length_ang": 5.041, "bond_order": 0, "charge": 0.82}, {"atoms": "Ge2–Ge1", "group": "GeH₃", "length_ang": 2.446, "bond_order": 0.96, "charge": 0.29}, {"atoms": "Ge2–Ge3", "group": "GeH₃", "length_ang": 2.445, "bond_order": 0.96, "charge": 0.29}, {"atoms": "Ge2–Ge4", "group": "GeH₃", "length_ang": 2.443, "bond_order": 0.97, "charge": 0.3}, {"atoms": "Ge2–O10", "group": "O(S)", "length_ang": 1.917, "bond_order": 0.59, "charge": -0.88, "hydrogen_bonds_accepted": 1}]}], "barrier": {"at_25_C_kJ_per_mol": {"ωB97M-V": 142.5, "PBE0-D3(BJ)": 124.6, "r²SCAN-D4": 95.8, "LC-ωPBE-D3(BJ)": 163.5, "ωB97M-V in C-PCM": 157.8}, "range_over_the_methods_kJ_per_mol": 67.7, "that_range_as_percent_of_ωB97M-V's_barrier": 48, "by_ωB97M-V_it_runs": "from the separate reactants to saddle 1", "its_parts_by_ωB97M-V_kJ_per_mol": {"energy_in_a_vacuum": 35.9, "the_continuum": 58.2, "zero_point_energy": -6.2, "thermal_enthalpy": 3.9, "minus_T_times_entropy": 50.7}, "the_same_rise_by_the_structures'_B3LYP-D4_kJ_per_mol": 122.9}, "rates": [{"celsius": 25, "barrier_by_ωB97M-V_kJ_per_mol": 142.5, "log10_of_the_rate_per_second_with_1_mol_per_L_of_etchant_with_its_parts_together": {"ωB97M-V": -12.2, "PBE0-D3(BJ)": -9.0, "r²SCAN-D4": -4.0, "LC-ωPBE-D3(BJ)": -15.9, "ωB97M-V in C-PCM": -14.9}}, {"celsius": 80, "barrier_by_ωB97M-V_kJ_per_mol": 152.3, "log10_of_the_rate_per_second_with_1_mol_per_L_of_etchant_with_its_parts_together": {"ωB97M-V": -9.7, "PBE0-D3(BJ)": -7.0, "r²SCAN-D4": -2.7, "LC-ωPBE-D3(BJ)": -12.8, "ωB97M-V in C-PCM": -11.9}}, {"celsius": 130, "barrier_by_ωB97M-V_kJ_per_mol": 161.0, "log10_of_the_rate_per_second_with_1_mol_per_L_of_etchant_with_its_parts_together": {"ωB97M-V": -7.9, "PBE0-D3(BJ)": -5.6, "r²SCAN-D4": -1.9, "LC-ωPBE-D3(BJ)": -10.7, "ωB97M-V in C-PCM": -9.9}}], "rival_saddles": [{"between_the_same_states_as": "saddle 1", "point": "saddle 2", "what": "Between the two ends of its descents, Ge2–O6 forms, Ge5–O6 forms, Ge2–Ge5 breaks and O6–O7 breaks.", "unstable_mode_per_cm": "498i", "that_mode_mostly_changes": ["O6–O7", "Ge2–O6", "Ge5–O6"], "free_energy_at_25_C_kJ_per_mol": {"ωB97M-V": 152.8, "PBE0-D3(BJ)": 122.7, "r²SCAN-D4": 89.4, "LC-ωPBE-D3(BJ)": 173.5, "ωB97M-V in C-PCM": 178.8}, "energy_without_thermal_terms_by_ωB97M-V_kJ_per_mol": 97.3, "centre": "Ge2", "centre's_charge": -0.08, "centre's_neighbours": [{"atoms": "Ge2–Ge5", "group": "GeH₃(O), which leaves", "length_ang": 2.557, "bond_order": 0.77, "charge": 0.39}, {"atoms": "Ge2–Ge1", "group": "GeH₃", "length_ang": 2.454, "bond_order": 0.96, "charge": 0.29, "angle_from_the_leaving_atom": 98}, {"atoms": "Ge2–Ge3", "group": "GeH₃", "length_ang": 2.46, "bond_order": 0.95, "charge": 0.3, "angle_from_the_leaving_atom": 98}, {"atoms": "Ge2–Ge4", "group": "GeH₃", "length_ang": 2.444, "bond_order": 0.96, "charge": 0.32, "angle_from_the_leaving_atom": 134}, {"atoms": "Ge2–O6", "group": "OH(Ge)(O)", "length_ang": 2.667, "bond_order": 0.17, "charge": -0.39, "hydrogen_bonds_accepted": 0, "angle_from_the_leaving_atom": 56}], "other_changing_bonds": [{"atoms": "Ge5–O6", "length_ang": 2.448, "bond_order": 0.18}, {"atoms": "O6–O7", "length_ang": 1.769, "bond_order": 0.66}]}], "net_reaction": {"about": "That bond's reaction with the neutral reagent, between separate molecules in the continuum with no explicit water, each at 1 mol/L but for water, which is pure. The path's own products may differ from these, as by taking up water. Against eight measured equilibria, ωB97M-V's net reactions are 28 kJ/mol (109%) too favourable for the four in which HF replaces a borate's OH, and 6 (47%) off on average for the rest.", "smiles": "O=S(=O)(O)OO + [GeH3][Ge]([GeH3])([GeH3])[GeH3] >> O=S(=O)(O)O + [GeH3][O][Ge]([GeH3])([GeH3])[GeH3]", "free_energy_at_25_C_kJ_per_mol": {"ωB97M-V": -351.1, "PBE0-D3(BJ)": -334.4, "r²SCAN-D4": -337.7, "LC-ωPBE-D3(BJ)": -351.3, "ωB97M-V in C-PCM": -343.7}, "energy_without_thermal_terms_by_ωB97M-V_kJ_per_mol": -352.1}, "starts_in_the_search": 13626, "doubts": ["Some of these results are doubtful; see the notes after them."], "series": ["Ge–GeH₃, with H or GeH₃ on the centre, in which what changes is the number of GeH₃ groups on the centre", "Ge–GeH₃, with OH or GeH₃ on the centre, in which what changes is the number of GeH₃ groups on the centre", "Ge–GeH₃, with F or GeH₃ on the centre, in which what changes is the number of GeH₃ groups on the centre", "Ge–GeH₃, with GeH₃ or OGeH₃ on the centre, in which what changes is the number of OGeH₃ groups on the centre", "Ge(GeH₃)₃–GeH₃ with each etchant"], "structures_ang": {"the separate cluster": ["Ge 1.900 -1.438 0.512", "Ge -0.003 -0.001 0.003", "Ge -2.070 -1.262 0.287", "Ge 0.167 0.778 -2.301", "Ge 0.001 1.920 1.503", "H 1.839 -1.941 1.971", "H 1.923 -2.671 -0.418", "H 3.230 -0.673 0.327", "H -2.196 -1.788 1.734", "H -2.112 -2.474 -0.669", "H -3.300 -0.376 -0.009", "H 0.114 -0.409 -3.287", "H -0.993 1.739 -2.645", "H 1.496 1.531 -2.528", "H 1.305 2.733 1.352", "H -1.187 2.859 1.193", "H -0.115 1.471 2.976"], "the reactants' complex": ["Ge 1.565 -1.438 2.411", "Ge 1.290 -1.916 0.033", "Ge 1.663 0.091 -1.306", "Ge -0.882 -2.944 -0.413", "Ge 3.018 -3.520 -0.606", "O -2.210 0.757 -1.794", "O -1.722 0.383 -0.495", "S -2.883 0.623 0.666", "O -3.237 2.043 0.575", "O -3.983 -0.260 0.363", "O -2.087 0.284 1.831", "O 0.206 2.075 2.027", "O -0.695 3.040 -2.006", "O -1.129 3.611 0.490", "H 2.639 -0.348 2.625", "H 0.253 -0.953 3.058", "H 2.024 -2.708 3.162", "H 0.870 0.033 -2.628", "H 3.164 0.201 -1.660", "H 1.268 1.387 -0.570", "H -0.720 -4.481 -0.463", "H -1.449 -2.488 -1.774", "H -1.910 -2.619 0.686", "H 2.868 -4.838 0.187", "H 4.430 -2.956 -0.329", "H 2.934 -3.861 -2.111", "H -1.708 1.601 -1.949", "H 0.221 2.797 -2.225", "H -0.486 3.062 1.091", "H 0.958 1.668 1.565", "H -0.451 1.353 2.116", "H -0.948 3.723 -2.649", "H -2.012 3.132 0.572", "H -0.860 3.465 -0.480"], "saddle 1": ["Ge -0.216 -0.279 -2.124", "Ge 1.411 0.631 -0.547", "Ge 3.496 -0.594 -0.992", "Ge 1.689 3.007 -1.070", "Ge 1.627 0.620 1.980", "O -0.568 -0.050 1.173", "O -1.966 -0.502 2.061", "S -2.451 -1.889 1.553", "O -1.313 -2.873 1.848", "O -3.556 -2.230 2.410", "O -2.701 -1.832 0.131", "O -3.979 0.687 -0.553", "O 0.714 -3.011 0.449", "O -1.865 2.097 0.479", "H -0.384 -1.800 -1.935", "H 0.368 -0.040 -3.534", "H -1.588 0.403 -2.028", "H 3.491 -1.948 -0.252", "H 3.632 -0.857 -2.506", "H 4.707 0.228 -0.508", "H 2.165 3.169 -2.530", "H 0.350 3.759 -0.912", "H 2.729 3.656 -0.133", "H 3.104 1.121 1.976", "H 0.804 1.645 2.774", "H 1.611 -0.787 2.596", "H -4.110 0.808 -1.506", "H -0.455 -2.869 1.196", "H -1.399 2.588 -0.215", "H -3.605 -0.212 -0.465", "H 0.542 -2.777 -0.480", "H 1.386 -2.374 0.749", "H -1.018 0.821 0.877", "H -2.650 1.685 0.036"], "the products' complex": ["Ge -3.292 -1.287 0.948", "Ge -1.442 -1.612 -0.619", "Ge -2.052 -1.792 -2.981", "Ge 0.250 -3.219 0.102", "Ge 3.302 -0.011 -1.202", "O -0.280 1.047 2.890", "O -1.553 1.833 0.601", "S -1.043 1.447 -0.720", "O 0.081 2.282 -1.152", "O -0.417 0.007 -0.547", "O -2.098 1.333 -1.717", "O 2.195 -0.191 0.254", "O 1.743 3.597 0.562", "O 2.101 1.551 2.073", "H -2.755 -0.911 2.340", "H -4.248 -0.192 0.443", "H -4.056 -2.623 1.040", "H -0.977 -1.080 -3.823", "H -2.095 -3.283 -3.372", "H -3.429 -1.162 -3.254", "H -0.401 -4.616 0.088", "H 1.442 -3.202 -0.871", "H 0.733 -2.893 1.526", "H 4.609 -0.673 -0.754", "H 3.465 1.493 -1.470", "H 2.611 -0.745 -2.357", "H -0.803 1.327 2.098", "H -0.599 1.600 3.620", "H 2.221 0.814 1.345", "H 1.251 -0.150 -0.026", "H 1.099 3.190 -0.069", "H 1.268 4.332 0.981", "H 1.995 2.420 1.540", "H 1.176 1.368 2.481"], "saddle 2": ["Ge 1.607 -0.539 3.929", "Ge 0.383 -0.226 1.825", "Ge -2.023 0.084 2.230", "Ge 1.235 1.827 0.811", "Ge 0.304 -2.669 1.074", "O 1.397 -1.120 -0.474", "O 2.226 -1.311 -2.025", "S 1.378 -0.585 -3.137", "O 1.368 0.847 -2.828", "O 0.030 -1.162 -3.126", "O 2.128 -0.913 -4.345", "O -2.082 -0.733 -1.528", "O -0.697 2.574 -2.998", "O -2.296 1.730 -1.260", "H 1.463 0.730 4.795", "H 3.105 -0.780 3.648", "H 1.046 -1.746 4.709", "H -2.435 1.515 1.826", "H -2.858 -0.926 1.418", "H -2.317 -0.123 3.730", "H 2.687 1.648 0.329", "H 1.199 2.921 1.901", "H 0.346 2.266 -0.361", "H -0.460 -3.134 2.348", "H -0.583 -2.949 -0.146", "H 1.647 -3.412 1.031", "H 2.262 -0.972 -0.042", "H 0.052 1.924 -3.000", "H -1.263 -0.895 -2.065", "H -1.949 -1.203 -0.690", "H -1.638 2.118 -1.985", "H -1.085 2.538 -3.886", "H -2.210 0.672 -1.319", "H -1.964 2.004 -0.385"]}, "notes_on_the_results": {"doubts": ["By r²SCAN-D4, saddle 2 is lower than saddle 1, so its own lowest path would cross that one."]}, "run_times": ["search by a learned potential (OrbMol-v2) plus a model of solvation, 3 runs (34 atoms): 453 to 847 s each on 32 vCPUs (AMD EPYC).", "convergence of saddles, with the descents to their ends, by B3LYP-D4 in C-PCM water, in PySCF, 2 runs (34 atoms): 1,980 to 5,510 s each on 16 vCPUs (AMD EPYC, Intel Xeon).", "relaxation of the lowest candidates by B3LYP-D4 in C-PCM water, in PySCF, 3 runs (34 atoms): 1,234 to 1,674 s each on 16 vCPUs (AMD EPYC, Intel Xeon).", "vibrations by B3LYP-D4 in C-PCM water, in PySCF, 8 runs (34 atoms): 1,341 to 2,446 s each on 32 vCPUs (AMD EPYC, Intel Xeon).", "def2-TZVPD single points in PySCF, in four functionals in SMD water, and in ωB97M-V also in C-PCM and a vacuum, 4 runs (34 atoms): 812 to 1,796 s each on 16 vCPUs (AMD EPYC, Intel Xeon).", "search by a learned potential (OrbMol-v2) plus a model of solvation, 5 runs (17 to 18 atoms): 38 to 750 s each on 16 vCPUs (AMD EPYC, Intel Xeon).", "relaxation of the lowest candidates by B3LYP-D4 in C-PCM water, in PySCF, 4 runs (17 to 18 atoms): 110 to 1,300 s each on 8 vCPUs (AMD EPYC).", "vibrations by B3LYP-D4 in C-PCM water, in PySCF, 4 runs (17 to 18 atoms): 233 to 537 s each on 16 vCPUs (AMD EPYC).", "def2-TZVPD single points in PySCF, in four functionals in SMD water, and in ωB97M-V also in C-PCM and a vacuum, 6 runs (7 to 18 atoms): 83 to 610 s each on 4 vCPUs (AMD EPYC).", "search by a learned potential (OrbMol-v2) plus a model of solvation, 2 runs (7 to 8 atoms): 141 to 193 s each on 4 vCPUs (AMD EPYC).", "relaxation of the lowest candidates by B3LYP-D4 in C-PCM water, in PySCF, 2 runs (7 to 8 atoms): 51 to 68 s each on 4 vCPUs (AMD EPYC).", "vibrations by B3LYP-D4 in C-PCM water, in PySCF, 2 runs (7 to 8 atoms): 86 to 151 s each on 4 vCPUs (AMD EPYC)."]}